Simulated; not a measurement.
{"formula": "BaLaBiCuO5", "space_group": "P4mm", "property": "magnetic ordering temperature, exchange couplings and magnons", "method": {"name": "r²SCAN linear response, with a classical Monte Carlo", "program": "The DFT code and UppASD 6.0.2"}, "notes": ["The spins are turned slightly, with all the electrons free to relax, and the energy is mapped on E = −Σ J e·e over pairs of unit vectors, so a positive J favours parallel spins.", "The response leaves out the U with which the crystal was relaxed.", "The Curie–Weiss temperature is much rougher than an ordering temperature, and can have the wrong sign where couplings compete.", "A coupling's neighbours are the number of such pairs that an atom of its first site has, on average.", "With the same couplings, quantum spins S would have mean-field and Curie–Weiss temperatures (S + 1)/S times as large as these classical ones.", "The values leave out spin–orbit coupling.", "The remaining notes are on the crystal's structure and ground state.", "In our tests on ten oxides and oxychlorides of divalent Cu, the gap in r²SCAN with a U missed measured ones by 0.4 eV on average, and was from 1.0 too narrow to 0.4 too wide.", "r²SCAN+U can choose the wrong magnetic order, or give one to a crystal that really has none.", "Where Cu is beyond divalent, the gap and the moments can be false: r²SCAN with a U gave both to LaCuO₃, whose films are paramagnetic metals (Wang et al., arXiv:2504.07369, 2025)."], "caution": "Some of these results are doubtful; see the notes after them.", "values": {"neel_temperature_K": 161, "mean_field_temperature_K": 331, "curie_weiss_temperature_K": -254, "model_keeps_the_order": true, "magnon_bandwidth_meV": 306, "fastest_magnon_speed_km_per_s": 120, "slowest_magnon_speed_km_per_s": 7.3, "mean_spins_with_what_they_induce_μB": {"Cu": 0.68}, "chief_couplings": [{"pair": "Cu–Cu", "distance_Å": 4.0, "neighbours": 4, "spins": "opposed", "J_meV": -17.4}, {"pair": "Cu–Cu", "distance_Å": 5.66, "neighbours": 4, "spins": "parallel", "J_meV": 3.6}, {"pair": "Cu–Cu", "distance_Å": 8.0, "neighbours": 4, "spins": "parallel", "J_meV": -1.3}, {"pair": "Cu–Cu", "distance_Å": 8.95, "neighbours": 8, "spins": "opposed", "J_meV": -0.9}]}, "structure": {"cell": {"a": 4.001, "c": 9.112}, "sites": [["Ba", "1a", 0, 0, 0], ["La", "1a", 0, 0, 0.3963], ["Bi", "1b", 0.5, 0.5, 0.673], ["Cu", "1b", 0.5, 0.5, 0.1936], ["O", "1b", 0.5, 0.5, 0.9348], ["O", "2c", 0.5, 0, 0.2195], ["O", "2c", 0.5, 0, 0.5579]], "relaxed_in": "r²SCAN+U (U = 3 eV on Cu)", "starting_structure": "a calculated one from the Alexandria database"}, "ground_state": {"method": "r²SCAN+U", "program": "dft", "energy_above_hull_meV_per_atom": 83, "magnetic_order": "antiferromagnetic"}, "notes_on_the_results": {"notes": ["In this calculation it is an insulator, with a gap of 0.26 eV. That is judged on a k-mesh, between whose points so narrow a gap may close.", "All of one atom's couplings add up to: Cu +85.6 meV. In such a sum each counts as positive where it favours this order. The model fades them out between 7 and 14 Å, and each sum is of the faded ones, though the chief couplings are given whole. In the model, parallel spins lie 76 meV per spin above this order, with the structure held.", "In the model this order is stable against every small turn, so no spiral, canting or other order lies lower.", "In one direction its order has next to no stiffness, since its layers or chains are hardly coupled or since couplings cancel, and a lone layer or chain of such spins never quite orders. So the Monte Carlo's figure is only an estimate: the temperature at which the order spreads across the finite sample that was simulated, or across one of its layers. Whether and where the real crystal orders would depend on its anisotropy and on quantum fluctuations, which are left out.", "The magnons are from linear spin-wave theory without anisotropy. The highest magnons lie above this calculation's gap of about 0.26 eV, though the theory assumes that they lie far below the electrons' own excitations. So their bandwidth may be far too high.", "The response is on a k-mesh of 147 points, with a smearing of 0.05 eV.", "On Cu, r²SCAN's magnons are probably too high, as Sr₂CuO₂Cl₂'s are by nearly half."]}, "run_times": {"this_property": ["r²SCAN single point (18 atoms, 75 k-points, spin-polarised, light settings): 60 s on 4 vCPUs (Intel Xeon).", "r²SCAN single point with exchange couplings (18 atoms, 147 k-points, spin-polarised): 1.8 min on 16 vCPUs (Intel Xeon).", "UppASD, classical Heisenberg Monte Carlo temperature scan with the model's ground state and spin waves (2 spins and 78 couplings per cell, supercells of some thousands of spins): 2.1 min on 2 vCPUs (AMD EPYC).", "Together these used 38 vCPU-minutes."]}}